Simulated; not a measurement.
{"formula": "Ca2As3", "space_group": "P2/c", "property": "elastic stiffness", "method": {"name": "r²SCAN, from the stresses under strains of about 1% with the atoms relaxed, at 0 K", "program": "dft", "known_error": "In our tests of r²SCAN on semiconductors and insulators without moments, the bulk modulus was typically 6% from the measured one (167 crystals), and the shear modulus 4%, mostly too high (57). The strained cells have tetrahedra with Blöchl's correction."}, "notes": ["The constants are the independent ones, in Voigt's notation, with x along a and y in the plane of a and b.", "The first three moduli are a polycrystal's, as Hill's means of Reuss's and Voigt's bounds, and they give the sound speeds and the Debye temperature. The hydrostatic bulk modulus is a single crystal's, in the limit of zero pressure. The minimum conductivity is Cahill's estimate of what vibrations alone would carry in the same solid fully disordered, at high temperature, and isn't the crystal's.", "An elastically stable crystal can still have unstable vibrations."], "caution": "The crystal's structure or ground state is in some doubt; see the notes after the results.", "structure": {"cell": {"a": 11.997, "b": 5.825, "c": 18.099, "beta": 130.49}, "sites": [["Ca", "2e", 0, 0.0362, 0.25], ["Ca", "2f", 0.5, 0.0951, 0.25], ["Ca", "4g", 0.1349, 0.2615, 0.5105], ["Ca", "4g", 0.2393, 0.4536, 0.2488], ["Ca", "4g", 0.3748, 0.2448, 0.0005], ["As", "4g", 0.0755, 0.4566, 0.8412], ["As", "4g", 0.1614, 0.0484, 0.6738], ["As", "4g", 0.188, 0.2226, 0.0796], ["As", "4g", 0.2834, 0.27, 0.4213], ["As", "4g", 0.3961, 0.0991, 0.8447], ["As", "4g", 0.4543, 0.3951, 0.6661]], "relaxed_in": "r²SCAN", "starting_structure": "a calculated one from the Materials Project"}, "values": {"bulk_modulus_GPa": 45.8, "shear_modulus_GPa": 29.1, "young_modulus_GPa": 72.1, "poisson_ratio": 0.24, "elastically_stable": true, "elastic_constants_GPa": {"C11": 80.6, "C12": 36.6, "C13": 21.3, "C22": 87.1, "C23": 21.9, "C33": 87.1, "C44": 23.0, "C55": 27.2, "C66": 41.2, "C15": -1.3, "C25": -1.6, "C35": -4.5, "C46": 2.1}, "density_g_per_cm3": 4.21, "hydrostatic_bulk_modulus_GPa": 45.6, "bulk_modulus_bounds_GPa": [45.6, 46.0], "shear_modulus_bounds_GPa": [28.3, 29.9], "universal_anisotropy_index": 0.3, "bulk_over_shear_modulus": 1.57, "young_moduli_along_x_y_z_GPa": [63.4, 68.6, 78.8], "linear_compressibilities_along_x_y_z_per_TPa": [7.39, 6.36, 8.18], "longitudinal_sound_speed_km_per_s": 4.48, "transverse_sound_speed_km_per_s": 2.63, "mean_sound_speed_km_per_s": 2.92, "debye_temperature_K": 301, "minimum_lattice_thermal_conductivity_W_per_m_K": 0.65}, "ground_state": {"method": "r²SCAN", "program": "dft", "energy_above_hull_meV_per_atom": 7, "magnetic_order": "none"}, "notes_on_the_results": {"notes": ["The remaining notes are on the crystal's structure and ground state.", "In r²SCAN, a gap as narrow as this crystal's is often half the real one, or less."]}, "run_times": {"this_property": ["r²SCAN relaxation in a fixed cell for the elastic constants, 9 runs (40 atoms, 128 k-points): from 82 s to 2.4 min (both of those: 6 steps) on 16 vCPUs (AMD EPYC), summing to 16 min.", "r²SCAN single point for the elastic constants (40 atoms, 128 k-points): 73 s on 16 vCPUs (AMD EPYC).", "Together these used 4.6 vCPU-hours."]}}